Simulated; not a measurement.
{"formula": "AgMn7O12", "space_group": "Im-3", "property": "band gap", "method": {"name": "HSE06, without phonons or spin–orbit coupling", "program": "dft", "known_error": "In our tests HSE06 and r²SCAN disagreed on which magnets are half-metals, as on Co₂MnSi and Co₂FeSi, and we have no test of one spin's gap against measurement."}, "notes": ["HSE06 exaggerates a metal's splitting of the spins, and can make a half-metal of one that really has no such gap, or no moments.", "The calculation keeps the crystal's symmetry, so it could miss a gap that needs orbitals or charges to order, or atoms to pair.", "The remaining notes are on the crystal's structure and ground state.", "r²SCAN+U can choose the wrong magnetic order, or give one to a crystal that really has none."], "caution": "The crystal's structure or ground state is in some doubt; see the notes after the results.", "values": {"band_gap_eV": 0.0, "gap_of_one_spin_eV": 3.75, "sizes_of_the_largest_moments_within_atomic_spheres_μB": {"Mn": 3.4}}, "structure": {"cell": {"a": 7.348}, "sites": [["Ag", "2a", 0, 0, 0], ["Mn", "6b", 0, 0.5, 0.5], ["Mn", "8c", 0.25, 0.25, 0.25], ["O", "24g", 0, 0.1847, 0.3143]], "relaxed_in": "r²SCAN+U (U = 1.7 eV on Mn)", "starting_structure": "a calculated one from the Alexandria database"}, "ground_state": {"method": "r²SCAN+U", "program": "dft", "energy_above_hull_meV_per_atom": 33, "band_gap_eV": 0.0, "magnetic_order": "ferromagnetic", "kind_of_order_is_decided_in_this_method": false}, "notes_on_the_results": {"notes": ["It is a half-metal in HSE06: the minority spin has a gap of 3.75 eV, with the Fermi level about 1.7 eV above the gap's lower edge.", "In r²SCAN+U it is a half-metal too.", "The remaining notes are on the crystal's structure and ground state.", "The Mn ions lie on a symmetry axis and, by a rough count from the net moment, may have their d level partly filled, and no run started from a Jahn–Teller distortion that alternates from ion to ion. So r²SCAN+U could have missed a gap that needs such a distortion, or an order of the orbitals or charges.", "The crystal comes out as a metal with its U, which suits insulators: a U favours moments, and an order of charges or orbitals that would open a gap can be missed."]}, "run_times": {"this_property": ["HSE06 single point with band energies, 2 runs (20 atoms, 5×5×5 k-mesh, bands at 5 k-points, spin-polarised): 3.0 min each on 16 vCPUs (Intel Xeon).", "PBEsol+U single point, 6 runs (20 atoms, 3×3×3 k-mesh, spin-polarised): 8 to 16 s each on 4 vCPUs (Intel Xeon), summing to 75 s.", "PBEsol+U search for the lowest filling of the orbitals (20 atoms, 3×3×3 k-mesh, spin-polarised, light settings): 2.5 min on 4 vCPUs (Intel Xeon).", "Together these used 1.8 vCPU-hours."]}}